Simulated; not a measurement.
{"formula": "TlUSe2Cl", "space_group": "P2_1/m", "property": "Bader charges", "method": {"name": "r²SCAN+rVV10, with Bader's analysis of the density", "program": "our DFT code", "known_error": "In our tests on over 100 crystals, our DFT code's and VASP's mean charges of an element differed by 0.01 e in the median, and by about 0.3 e at most, in perchlorates, where our DFT code's match a calculation with all the electrons."}, "notes": ["Sites are numbered by element in the order of the structure's list, and are given only where an element's atoms differ by 0.05 e or more.", "A Bader charge is not an oxidation state: in a salt it's usually smaller, and in an alloy it also counts how the atoms share the space.", "Our own script averages the atoms' charges, and gives any maximum of the density on a bond between two like atoms of a non-metal or metalloid to those atoms.", "The values leave out spin–orbit coupling.", "The remaining notes are on the crystal's structure and ground state.", "A partly filled 5f shell has several states in r²SCAN, and a calculation can end in one that is up to 0.1 eV per atom above the lowest, with another gap and another ranking of the magnetic orders.", "The ground state's moments on uranium are the spins alone, without the orbital moments that spin–orbit coupling brings. The real moments on uranium, and their order, may be quite different, or they may vanish.", "r²SCAN puts the filled 5f levels of uranium too high and the empty ones too low, so the real gap may be much wider than r²SCAN's. The ground state leaves out spin–orbit coupling, which may narrow or close its gap.", "r²SCAN+rVV10 can choose the wrong magnetic order, or give one to a crystal that really has none."], "caution": "The crystal's structure or ground state is in some doubt; see the notes after the results.", "values": {"mean_charges_e": {"Tl": 0.65, "U": 2.05, "Se": -1.02, "Cl": -0.66}, "charges_of_unlike_sites_e": {"Se1": -0.99, "Se2": -1.05}, "mean_basin_volumes_Å3": {"Tl": 31.3, "U": 20.6, "Se": 33.9, "Cl": 33.8}}, "structure": {"cell": {"a": 8.725, "b": 4.202, "c": 8.899, "beta": 105.82}, "sites": [["Tl", "2e", 0.1887, 0.25, 0.2501], ["U", "2e", 0.686, 0.25, 0.1631], ["Se", "2e", 0.116, 0.25, 0.8737], ["Se", "2e", 0.5403, 0.25, 0.8307], ["Cl", "2e", 0.7986, 0.25, 0.4626]], "relaxed_in": "r²SCAN+rVV10", "starting_structure": "a calculated one from the Alexandria database"}, "ground_state": {"method": "r²SCAN+rVV10", "program": "our DFT code", "energy_above_hull_meV_per_atom": 29, "magnetic_order": "antiferromagnetic"}, "notes_on_the_results": {"notes": ["The basins leave out 2% of the cell, where the density is under 0.001 electrons per bohr³.", "The remaining notes are on the crystal's structure and ground state.", "The crystal's relaxation moved far from the starting structure.", "Against the structure on which the magnetic orders were first compared, the lowest one's relaxation strains the crystal by up to 1.9%."]}, "run_times": {"this_property": ["Our DFT code, r²SCAN+rVV10 single point with Bader charges (20 atoms, 72 k-points, spin-polarised): 1.9 min on 16 vCPUs (AMD EPYC)."]}}